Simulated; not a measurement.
{"formula": "Tl3Ce2NpS6", "space_group": "C2/m", "property": "electric field gradients and quadrupole couplings", "method": {"name": "r²SCAN+rVV10", "program": "dft", "known_error": "In our tests on 74 crystals, none a known magnet or with a U, 83 quadrupole couplings lay typically 10% from the measured ones, but small ones can be far off, and in four salts with nearly degenerate d orbitals Fe's Mössbauer splittings were mostly 1.6 to 3 times too large."}, "notes": ["The gradients are for atoms at rest. Vzz is the tensor's principal value of largest size. A coupling is the size of eQVzz/h, for the isotope's tabulated quadrupole moment Q (Stone, IAEA, INDC(NDS)-0833, 2021). A site's number counts its element's sites in the structure's order.", "Spin–orbit coupling is left out, which can move the gradients at and beside Tl, Ce and Np. In our tests it moved some heavy elements' by next to nothing, and Bi's in Bi₂Se₃ by over half.", "We haven't compared a gradient at Tl1 and Tl2 with measurement, so the known error doesn't cover it.", "The gradients are those of the magnetic state, whose order, uneven filling of the orbitals or slight distortion can give a site a gradient or an asymmetry that the structure's symmetry forbids. Where it makes a site's atoms differ, the largest is given. An NQR line leaves out the hyperfine field of that order, which would split it.", "The remaining notes are on the crystal's structure and ground state.", "r²SCAN leaves the 4f electron of trivalent Ce at the Fermi level, which can make an insulator a metal. A partly filled 4f shell has several states in r²SCAN, and a calculation can end in one that is up to 0.1 eV per atom above the lowest.", "A partly filled 5f shell has several states in r²SCAN, and a calculation can end in one that is up to 0.1 eV per atom above the lowest, with another gap and another ranking of the magnetic orders.", "The ground state's moments on neptunium are the spins alone, without the orbital moments that spin–orbit coupling brings. The real moments on neptunium, and their order, may be quite different, or they may vanish.", "r²SCAN puts the filled 5f levels of neptunium too high and the empty ones too low, so the real gap may be much wider than r²SCAN's.", "With spin–orbit coupling a gap in r²SCAN+rVV10 is usually too narrow, so it needn't be nearer the real one than the gap without.", "r²SCAN+rVV10 can choose the wrong magnetic order, or give one to a crystal that really has none."], "caution": "The crystal's structure or ground state is in some doubt; see the notes after the results.", "structure": {"cell": {"a": 7.224, "b": 12.511, "c": 7.762, "beta": 108.07}, "sites": [["Tl", "2a", 0, 0, 0], ["Tl", "4g", 0, 0.3327, 0], ["Ce", "4h", 0, 0.1666, 0.5], ["Np", "2d", 0, 0.5, 0.5], ["S", "4i", 0.2402, 0, 0.7062], ["S", "8j", 0.2325, 0.3357, 0.7046]], "relaxed_in": "r²SCAN+rVV10", "starting_structure": "a calculated one from the Alexandria database"}, "values": {"sites": {"Tl1": {"Vzz_1e21_V_per_m2": -5.83, "asymmetry": 0.38}, "Tl2": {"Vzz_1e21_V_per_m2": -5.72, "asymmetry": 0.17}, "Ce": {"Vzz_1e21_V_per_m2": null}, "Np": {"Vzz_1e21_V_per_m2": null}, "S1": {"Vzz_1e21_V_per_m2": 1.48, "asymmetry": 0.1, "Vzz_axis": "at 55° to its shortest bond (to Np)", "isotope": "33S", "quadrupole_coupling_size_MHz": 2.48, "highest_NQR_line_MHz": 1.24}, "S2": {"Vzz_1e21_V_per_m2": 1.41, "asymmetry": 0.08, "Vzz_axis": "at 55° to its shortest bond (to Np)", "isotope": "33S", "quadrupole_coupling_size_MHz": 2.36, "highest_NQR_line_MHz": 1.18}}}, "ground_state": {"method": "r²SCAN+rVV10", "program": "dft", "energy_above_hull_meV_per_atom": 2, "magnetic_order": "ferromagnetic", "kind_of_order_is_decided_in_this_method": false}, "notes_on_the_results": {"notes": ["In 10²¹ V/m², Vzz comes out as +4.56 (asymmetry 0.06) at Ce and +15.6 (asymmetry 0.08) at Np. That isn't given as a value, since the f shell may be partly filled, and this calculation can't be relied on for which of its orbitals are filled.", "By Löwdin's projections, S1's p orbital along the axis of Vzz holds 1.53 electrons, and the two across it 1.57 each on average; S2's p orbital along the axis of Vzz holds 1.53 electrons, and the two across it 1.57 each on average. These counts move charge from anions to cations, so they compare only between sites with like neighbours, and to about 0.03 electron. In our tests an imbalance of under 0.2 electron followed the gradient poorly.", "The remaining notes are on the crystal's structure and ground state.", "One compound that might be among its lowest competing phases, CeNpS₃ (from Alexandria, space group Pnma, with 20 atoms in its primitive cell), went uncalculated, so the energy above the hull may be too low.", "The magnetic order is undecided, since the lowest states are too close to rank with confidence."]}, "run_times": {"this_property": ["r²SCAN+rVV10 single point with electric field gradients (12 atoms, 120 k-points, spin-polarised): 67 s on 16 vCPUs (AMD EPYC).", "r²SCAN+rVV10 single point (12 atoms, 120 k-points, spin-polarised): 1.7 min on 16 vCPUs (Intel Xeon).", "Together these used 45 vCPU-minutes."]}}